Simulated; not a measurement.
{"formula": "Cu2HgSiS4", "space_group": "Pmn2_1", "property": "quasiparticle band gap", "method": {"name": "G₀W₀ from r²SCAN with the DFT code's correction for the incomplete basis, without phonons or spin–orbit coupling, but for the values that name the coupling", "program": "The DFT code, with the basis correction from", "known_error": "In our tests on 40 compounds of Cu, G₀W₀ from r²SCAN with the basis correction and the self-energy's diagonal alone missed 26 measured band gaps by 0.3 eV on average (by 14% in the median) and by 0.8 at worst, and was too wide in 6 and too narrow in 20. It lay from 0.19 eV below to 0.78 eV above the 14 measured optical gaps, which excitons can lower, and differed from them by 7% in the median. Spin–orbit coupling was included in those tests."}, "notes": ["For the gap with spin–orbit coupling, each band edge is moved as the coupling moves it in r²SCAN.", "Coordinates of k are in the reciprocal axes of the conventional cell."], "caution": "Some of these results are doubtful; see the notes after them.", "values": {"band_gap_eV": 1.57, "gap_type": "direct, or nearly so", "valence_top_at": "Γ", "conduction_bottom_at": "Γ", "least_direct_gap_eV": 1.57, "numerical_error_eV": 0.25, "quasiparticle_weight_at_valence_top": 0.7, "quasiparticle_weight_at_conduction_bottom": 0.77, "gap_between_the_same_states_in_r²SCAN_eV": 0.74, "gap_between_the_same_states_with_bare_exchange_eV": 9.7, "band_gap_with_spin_orbit_eV": 1.57, "least_direct_gap_with_spin_orbit_eV": 1.57}, "structure": {"cell": {"a": 7.609, "b": 6.447, "c": 6.266}, "sites": [["Cu", "4b", 0.2489, 0.1734, 0], ["Hg", "2a", 0, 0.3478, 0.4948], ["Si", "2a", 0, 0.6813, 0.0055], ["S", "2a", 0, 0.3576, 0.0893], ["S", "2a", 0, 0.7116, 0.6647], ["S", "4b", 0.2228, 0.8407, 0.1362]], "relaxed_in": "r²SCAN", "starting_structure": "a calculated one from the Materials Project"}, "ground_state": {"method": "r²SCAN", "program": "dft", "energy_above_hull_meV_per_atom": 0, "band_gap_eV": 0.74, "band_gap_with_spin_orbit_eV": 0.73, "magnetic_order": "none"}, "notes_on_the_results": {"notes": ["Other k-points, in another valley or along a flat band, lie so near an edge in energy that whether the gap is direct is too close to tell. Taken at face value, the valence band is 0.04 eV lower at the zone-boundary point k = (0, 0.5, 0) than at Γ.", "On 32 k-points, with the screening and the empty bands cut off at 100 eV, G₀W₀'s gap is an unconverged 1.13 eV between the final edge states. Extrapolating the mesh, from 16 and 32 points, changes that by +0.05 eV. The DFT code's own correction for the incomplete basis, taken from two further runs on that finer mesh, one without it and one with it and with the program's own choice of bands and screening cutoff, changes it by +0.40 eV. The numerical error is about ±0.25 eV, mostly from the basis. The basis's share of that error isn't measured for this crystal, but is taken as 40% of the correction, and at least 0.25 eV.", "The compact d levels of Cu converge very slowly with the basis in GW, so where they form a band edge, the gap rests on the DFT code's correction for that basis, and may be off by a few tenths of an eV.", "Spin–orbit coupling changes r²SCAN's gap by under 0.02 eV.", "As is usual, this G₀W₀ takes only the self-energy's diagonal, and linearises the quasiparticle equation. The weights Z are from the runs without the basis correction.", "The DFT code gives the quasiparticle levels and their correction for the basis, and our own scripts extrapolate them in k-points and interpolate them onto a denser mesh of k-points."]}, "run_times": {"this_property": ["G₀W₀@r²SCAN quasiparticle energies with their ground state (16 atoms, 16 k-points, 784 bands, 100 eV screening cutoff): 1.7 min on 4 vCPUs (AMD EPYC).", "G₀W₀@r²SCAN quasiparticle energies with their ground state (16 atoms, 32 k-points, 784 bands, 100 eV screening cutoff): 83 s on 16 vCPUs (AMD EPYC).", "r²SCAN single point with band energies (16 atoms, 72 k-points, bands at 6 k-points): 18 s on 4 vCPUs (AMD EPYC).", "G₀W₀@r²SCAN quasiparticle energies without the basis correction, with their ground state (16 atoms, 32 k-points, 784 bands, 100 eV screening cutoff): 8.8 min on 4 vCPUs (Intel Xeon).", "G₀W₀@r²SCAN quasiparticle energies with the basis correction, with their ground state (16 atoms, 32 k-points, 483 bands, 100 eV screening cutoff): 8.0 min on 4 vCPUs (Intel Xeon).", "r²SCAN+SOC single point with band energies (16 atoms, 54 k-points, with a search for the band edges over many further k-points): 29 s on 16 vCPUs (AMD EPYC).", "Together these used 1.8 vCPU-hours."]}}